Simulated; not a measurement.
{"formula": "BaGeO3", "space_group": "P2_12_12_1", "property": "lattice thermal conductivity", "of": {"temperature_K": 300}, "method": {"name": "the phonons' Boltzmann equation with three-phonon, four-phonon and isotope scattering, and wave-like tunnelling between branches, on forces from r²SCAN", "program": "The DFT code, phono3py 4.13 and FourPhonon 1.3, with our own scripts for the force constants", "known_error": "In our test of r²SCAN near 300 K on 7 crystals with such strongly damped phonons, it was typically a factor of 1.4 from the measured value, and mostly too low."}, "notes": ["The crystal is taken as perfectly ordered, and any mixing of its elements on one kind of site, as in a solid solution, would usually lower the conductivity, and greatly if their masses differ widely.", "The conductivity is a mean over directions, for the perfect lattice as it is at 0 K, whether or not that survives to this temperature.", "The force constants were fitted to the forces in 70 randomly displaced supercells, with Born charges found by perturbation theory with r²SCAN.", "The strongest bonds set the cubic forces' share, which says little of a loosely held atom.", "The carriers' medians are weighted by the heat that each mode carries, and that of the free path needn't be the product of the other two. These medians follow whichever modes still carry the heat, so more scattering can raise them.", "Branches are counted from the lowest at each wavevector.", "The phonons' mesh has 297 wavevectors, and a listed mode's share of the heat is that of all its equivalent wavevectors together. The modes nearest Γ also stand for the longer waves that the mesh misses, so their shares, and those of the lowest frequencies, depend on the mesh.", "Tunnelling between branches is in the conductivity, and is left out of the shares of the heat and of the medians. Tunnelling isn't calculated again for any figure in grains, with one isotope or without four-phonon scattering.", "The grains' walls are taken to scatter every phonon.", "Wavevectors q are in the reciprocal axes of the conventional cell.", "The remaining notes are on the crystal's structure and ground state.", "A real form can lie above another if it is made at high pressure or temperature. DFT can also misrank two forms, as r²SCAN puts rutile above anatase, and hcp Co above bcc.", "The gap in r²SCAN is typically 20 to 30% too narrow, by our tests."], "caution": "Some of these results are doubtful; see the notes after them.", "values": {"conductivity_W_per_m_K": 1.5, "conductivity_by_axis_W_per_m_K": {"a": 2.0, "b": 1.4, "c": 1.1}, "isotopically_pure_conductivity_W_per_m_K": 1.5, "conductivity_in_100_nm_grains_W_per_m_K": 1.2, "lattice_thermal_diffusivity_mm2_per_s": 0.78, "isochoric_heat_capacity_MJ_per_m3_K": 1.9, "heat_carriers": {"median_free_path_nm": 16, "median_speed_km_per_s": 2.0, "median_lifetime_ps": 7.7, "percent_of_heat_capacity_that_carries_half_the_heat": 0.73}, "frequency_below_which_heat_is_carried_cm-1": {"50%": 38, "90%": 333}, "percent_of_heat_by_frequency_cm-1": {"0 to 100": 81, "100 to 200": 5, "200 to 300": 2, "300 to 400": 6, "400 to 500": 1, "500 to 600": 3, "over 600": 2}, "percent_of_heat_by_branch": {"1": 26, "2": 21, "3": 12, "4": 6, "5": 8, "6": 2, "7 to 60": 24}, "modes_that_carry_the_most_heat": [{"branch": 2, "at": "q = (0, 0, 1/3)", "equivalent_wavevectors": 2, "frequency_cm-1": 18, "speed_km_per_s": 1.9, "lifetime_ps": 95, "percent_of_heat": 5.6}, {"branch": 1, "at": "q = (1/11, 0, 0)", "equivalent_wavevectors": 2, "frequency_cm-1": 15, "speed_km_per_s": 2.4, "lifetime_ps": 80, "percent_of_heat": 5.1}, {"branch": 3, "at": "q = (0, 1/9, 0)", "equivalent_wavevectors": 2, "frequency_cm-1": 28, "speed_km_per_s": 4.2, "lifetime_ps": 22, "percent_of_heat": 4.0}, {"branch": 3, "at": "q = (1/11, 0, 0)", "equivalent_wavevectors": 2, "frequency_cm-1": 29, "speed_km_per_s": 4.4, "lifetime_ps": 13, "percent_of_heat": 2.7}, {"branch": 1, "at": "q = (0, 0, 1/3)", "equivalent_wavevectors": 2, "frequency_cm-1": 16, "speed_km_per_s": 1.8, "lifetime_ps": 49, "percent_of_heat": 2.6}, {"branch": 1, "at": "q = (0, 1/9, 0)", "equivalent_wavevectors": 2, "frequency_cm-1": 13, "speed_km_per_s": 2.0, "lifetime_ps": 60, "percent_of_heat": 2.5}, {"branch": 1, "at": "q = (1/11, 1/9, 0)", "equivalent_wavevectors": 4, "frequency_cm-1": 19, "speed_km_per_s": 2.1, "lifetime_ps": 27, "percent_of_heat": 2.3}, {"branch": 2, "at": "q = (1/11, 1/9, 0)", "equivalent_wavevectors": 4, "frequency_cm-1": 21, "speed_km_per_s": 2.0, "lifetime_ps": 30, "percent_of_heat": 2.2}], "heat_capacity_weighted_anharmonic_linewidth_percent_of_frequency": 4.3, "cubic_forces_at_classical_thermal_displacements_percent_of_harmonic": 17, "four_phonon_percent_of_heat_carrying_phonons_scattering": 14, "tunnelling_percent_of_conductivity": 18}, "structure": {"cell": {"a": 4.625, "b": 5.733, "c": 12.88}, "sites": [["Ba", "4a", 0.2239, 0.1832, 0.3606], ["Ge", "4a", 0.1745, 0.8072, 0.5761], ["O", "4a", 0.2096, 0.2864, 0.9491], ["O", "4a", 0.2371, 0.1025, 0.5884], ["O", "4a", 0.2446, 0.6154, 0.6757]], "relaxed_in": "r²SCAN", "starting_structure": "a calculated one from the Materials Project"}, "ground_state": {"method": "r²SCAN", "program": "dft", "energy_above_hull_meV_per_atom": 15, "magnetic_order": "none"}, "notes_on_the_results": {"notes": ["The conductivity would be 15% higher without four-phonon scattering, and unchanged in the relaxation-time approximation.", "Our own correction for the longest sound waves, which phono3py's mesh samples poorly, gives 14% of the conductivity.", "At 300 K its phonons are strongly damped. Heat then also shifts their frequencies, which is left out, and can change the value by a third or more.", "A separate calculation of its harmonic spectrum, by frozen waves, found no imaginary mode at its own wavevectors.", "The remaining notes are on the crystal's structure and ground state.", "The crystal lies 15 meV per atom above another structure of this formula, one from OQMD in space group C2/c."]}, "run_times": {"this_property": ["Drawing of randomly displaced supercells: 2 s on 4 vCPUs (AMD EPYC).", "r²SCAN single point, 52 runs: from 10 s (80 atoms, 3 k-points) to 44 s (100 atoms, 2 k-points) on 16 vCPUs, summing to 17 min.", "r²SCAN single point, 22 runs: from 16 s (60 atoms, 3 k-points) to 59 s (80 atoms, 2 k-points) on 4 vCPUs, summing to 15 min.", "r²SCAN DFPT permittivity and Born charges with their ground state (20 atoms, 24 k-points, 6×6×6 k-mesh for the field's response in a reduced basis): 5.8 min on 16 vCPUs (AMD EPYC).", "phono3py and FourPhonon, phonon Boltzmann transport with three-phonon scattering and randomly sampled four-phonon processes, after a fit of force constants to given forces (20 atoms, 297 three-phonon q-points): 6.3 min on 16 vCPUs (AMD EPYC).", "Together these used 8.8 vCPU-hours."]}}